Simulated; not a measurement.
{"formula": "Na2Hg(CO3)2", "space_group": "R-3", "property": "band gap under pressure", "method": {"name": "r²SCAN, from cells of slightly less and more volume with the shape and atoms relaxed, at 0 K", "program": "dft", "known_error": "In our tests of r²SCAN on nine mostly stiff crystals without moments, the gap's dE/d ln V was on average 1.0 eV from the measured one and its dE/dP 7 meV per GPa, though a soft crystal's error per GPa can be many times that."}, "notes": ["The slopes leave out spin–orbit coupling, which can change them.", "The remaining notes are on the crystal's structure and ground state.", "The gap in r²SCAN is typically 20 to 30% too narrow, by our tests."], "structure": {"cell": {"a": 5.052, "c": 17.712}, "sites": [["Na", "6c", 0, 0, 0.1851], ["Hg", "3a", 0, 0, 0], ["C", "6c", 0, 0, 0.4177], ["O", "18f", 0.0284, 0.2682, 0.5809]], "relaxed_in": "r²SCAN", "starting_structure": "a calculated one, made by putting other elements into a structure from the Materials Project or the Crystallography Open Database and relaxing it with the learned potential PET-OMat"}, "values": {"gap_slope_with_pressure_meV_per_GPa": 59.1, "gap_slope_with_log_volume_eV": -3.73, "least_direct_gap_slope_with_log_volume_eV": -2.62, "hydrostatic_bulk_modulus_GPa": 63.0}, "ground_state": {"method": "r²SCAN", "program": "dft", "energy_above_hull_meV_per_atom": 15, "band_gap_eV": 2.18, "band_gap_with_spin_orbit_eV": 2.17, "magnetic_order": "none"}, "notes_on_the_results": {"notes": ["With 2% less and more volume (steps of 0.02 in ln V), and the shape and atoms relaxed, the pressure changes by +1.32 and −1.20 GPa, which is a bulk modulus of 63.0 GPa. Each 1% of volume changes a by 0.28% and c by 0.44%.", "The r²SCAN gap changes by +77 meV when squeezed and by −72 meV when stretched, so dE/d ln V is −3.73 eV and dE/dP is 59.1 meV per GPa.", "The least direct gap changes by +55 meV when squeezed and by −50 meV when stretched, so its dE/d ln V is −2.62 eV and its dE/dP is 41.6 meV per GPa.", "The remaining notes are on the crystal's structure and ground state.", "The crystal lies 15 meV per atom above another structure of this formula, one built by analogy with a form of Na₂CuC₂O₆, in space group P2_1/c."]}, "run_times": {"this_property": ["r²SCAN relaxation in a fixed cell, 5 runs (11 atoms, 320 k-points): from 5 s (1 step) to 16 s (6 steps) on 16 vCPUs (Intel Xeon), summing to 44 s.", "r²SCAN single point with band energies, 3 runs (11 atoms, 81 k-points, bands at 50 k-points): 11 s each on 4 vCPUs (Intel Xeon), summing to 33 s.", "Together these used 14 vCPU-minutes."]}}